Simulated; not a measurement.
{"material": "amorphous HfSrO₃ on GaN", "family": "amorphous insulators on GaN and silicon carbide", "design": {"channel": "GaN", "host": "Sr", "guest": "Hf", "share": 0.5, "nitrogen": 0}, "what": "one cell of amorphous HfSrO₃", "formula": "Hf20Sr20O60", "method": "Quenched from the melt with the learned potential PET-MAD, which also gave the vibrations, and relaxed with its cell in r²SCAN (our DFT code). The gap with vibrations is from one snapshot, so its difference from the gap at rest is noisy. A gap is at Γ. It passes over one filled level for every 20 anions, and up to as many empty ones that are spread over fewer than ten atoms. The optical permittivity is from r²SCAN in VASP.", "check_against_measurements": {"summary": "Barriers for holes were compared with 18 photoemission values from three groups, mostly of simple oxides on GaN. A change of insulator within one group's values was 0.63 eV off, against 1.03 eV for predicting no change, but among the metal oxides alone it was hardly better than predicting no change. Barriers for electrons failed the same check (1.6 eV off, no better than no change), and oxynitrides, the interface's own dipole and the other properties are unchecked.", "properties": {"barrier for holes": {"bar": "missed, with an error in a change of 0.63 eV, where 0.5 was allowed and predicting no change gives 1.03", "least_change_taken_as_resolved": "0.65 eV"}}, "failed": {"barrier for electrons": "an error in a change of 1.63 eV, against a bar of 0.50 and 1.60 for predicting no change"}}, "known_limit": "Against 12 measured cases on GaN and SiC, ten of this method's conduction edges were within about 0.8 eV, as often high as low. MgO's was about 3 eV too low, and that of an oxide of Al and Ti 1.5 eV too high. So a change in the barrier for electrons between insulators was no better than predicting none.", "caveats": ["By our own rule, a cell is partly crystallised if its cations' strongest Bragg peak is over half a perfect crystal's. Glassy ones have 0.15 to 0.4 of it, and some lie between.", "The hybrid's gaps of these glasses can miss those of real films by about 2 eV either way. Silica's is 9.9 eV against a measured 8.9 (Afanas'ev and Stesmans, 2000), and MgO's barriers on GaN are 2.3 eV for holes and 0.1 for electrons, against a measured 1.2 and 2.8 (Supardan and colleagues, 2019)."], "quench_ps": 14.1, "partly_crystallised": false, "density_g_cm3": 6.309, "optical_permittivity_zz": 3.341, "gap_ev": {"r2scan": 3.694, "hse06": 4.656, "dielectric_dependent_pbe0": 5.814, "dielectric_dependent_pbe0_with_vibrations": 5.668}, "cations": {"Hf": {"anions_around": 5.8, "median_bond_angstrom": 2.087}, "Sr": {"anions_around": 6.1, "median_bond_angstrom": 2.559}}, "largest_force_left_ev_angstrom": 0.047, "structure_from_learned_potential": {"lattice_angstrom": [[11.813, 0.0, 0.0], [0.0, 11.813, 0.0], [0.0, 0.0, 11.813]], "sites_fractional": [["O", 0.0613, 0.4005, 0.7038], ["Hf", 0.5462, 0.134, 0.5856], ["Hf", 0.0139, 0.7569, 0.0374], ["O", 0.6224, 0.4399, 0.9708], ["Hf", 0.1897, 0.8237, 0.7734], ["O", 0.425, 0.626, 0.0638], ["Sr", 0.7252, 0.4635, 0.7528], ["Hf", 0.5126, 0.2065, 0.2756], ["O", 0.1945, 0.9784, 0.8486], ["Sr", 0.3046, 0.3887, 0.3116], ["Sr", 0.8315, 0.9742, 0.5963], ["O", 0.1301, 0.224, 0.2661], ["O", 0.845, 0.7932, 0.9862], ["O", 0.1154, 0.1058, 0.0522], ["O", 0.2397, 0.9945, 0.6127], ["Hf", 0.3926, 0.6593, 0.7468], ["O", 0.1666, 0.208, 0.6855], ["O", 0.9733, 0.3645, 0.1706], ["Hf", 0.3058, 0.6433, 0.4838], ["O", 0.7865, 0.0389, 0.0114], ["O", 0.4619, 0.1324, 0.1323], ["Hf", 0.7892, 0.6245, 0.0558], ["O", 0.6391, 0.6679, 0.3679], ["O", 0.6179, 0.1851, 0.4283], ["O", 0.6264, 0.2021, 0.9627], ["O", 0.9405, 0.1046, 0.7324], ["O", 0.2489, 0.6892, 0.8543], ["O", 0.3876, 0.5097, 0.8824], ["O", 0.0432, 0.2412, 0.4852], ["Sr", 0.809, 0.5576, 0.3514], ["Sr", 0.2248, 0.805, 0.2521], ["Sr", 0.5449, 0.557, 0.2222], ["O", 0.4465, 0.7233, 0.5934], ["O", 0.1501, 0.464, 0.9153], ["O", 0.7413, 0.477, 0.5264], ["O", 0.3839, 0.2115, 0.3802], ["Sr", 0.1287, 0.3046, 0.0519], ["O", 0.3615, 0.8571, 0.1167], ["Hf", 0.073, 0.067, 0.2074], ["Sr", 0.4626, 0.309, 0.9997], ["O", 0.1573, 0.681, 0.086], ["O", 0.7343, 0.6233, 0.8833], ["O", 0.5459, 0.5738, 0.7481], ["Sr", 0.5648, 0.5681, 0.5301], ["Hf", 0.6242, 0.0636, 0.0555], ["O", 0.4076, 0.1608, 0.6716], ["Sr", 0.2154, 0.1287, 0.4534], ["Sr", 0.9832, 0.015, 0.9182], ["Hf", 0.9999, 0.2408, 0.6461], ["O", 0.8483, 0.3214, 0.6608], ["Sr", 0.7549, 0.1862, 0.8073], ["Sr", 0.7758, 0.322, 0.0878], ["O", 0.2494, 0.4573, 0.1257], ["Hf", 0.9784, 0.3012, 0.3286], ["O", 0.1707, 0.6186, 0.3914], ["O", 0.7518, 0.5083, 0.1666], ["Sr", 0.3141, 0.0335, 0.0255], ["Sr", 0.5701, 0.8544, 0.3639], ["O", 0.4894, 0.9729, 0.531], ["O", 0.9939, 0.4572, 0.3902], ["O", 0.6202, 0.2871, 0.6344], ["O", 0.8907, 0.358, 0.9005], ["Sr", 0.8139, 0.8967, 0.1727], ["Hf", 0.2717, 0.573, 0.0025], ["O", 0.9248, 0.5904, 0.7345], ["O", 0.6071, 0.9035, 0.1567], ["Hf", 0.7477, 0.3097, 0.524], ["O", 0.6736, 0.1454, 0.2104], ["Hf", 0.771, 0.1173, 0.3532], ["Hf", 0.8618, 0.7244, 0.8239], ["Sr", 0.051, 0.5499, 0.5638], ["Hf", 0.2706, 0.1044, 0.7536], ["Hf", 0.5032, 0.815, 0.0482], ["Hf", 0.5504, 0.5824, 0.9296], ["O", 0.203, 0.7573, 0.6167], ["O", 0.0284, 0.8033, 0.8582], ["O", 0.0252, 0.9039, 0.1212], ["O", 0.3436, 0.8014, 0.4172], ["Hf", 0.9948, 0.4734, 0.8476], ["O", 0.6298, 0.6851, 0.0686], ["O", 0.9206, 0.1157, 0.2679], ["Sr", 0.5822, 0.8849, 0.7678], ["O", 0.9113, 0.6914, 0.1703], ["O", 0.6564, 0.0551, 0.6811], ["O", 0.523, 0.9606, 0.9549], ["O", 0.305, 0.5495, 0.6344], ["Hf", 0.3541, 0.8801, 0.5702], ["O", 0.9485, 0.5984, 0.9666], ["O", 0.4927, 0.7421, 0.8831], ["O", 0.7828, 0.8247, 0.7238], ["O", 0.407, 0.5434, 0.3979], ["Sr", 0.2686, 0.3829, 0.7549], ["O", 0.7562, 0.9544, 0.3824], ["O", 0.4952, 0.3569, 0.2164], ["Sr", 0.0654, 0.5445, 0.2181], ["O", 0.8296, 0.1527, 0.5109], ["O", 0.8051, 0.3069, 0.3516], ["O", 0.3056, 0.2048, 0.8901], ["O", 0.1753, 0.9894, 0.3069], ["O", 0.3635, 0.8507, 0.7434]]}, "structure_after_r2scan": {"lattice_angstrom": [[11.832, -0.303, 0.072], [-0.303, 12.181, -0.18], [0.072, -0.18, 11.484]], "sites_fractional": [["O", 0.0645, 0.3966, 0.7101], ["Hf", 0.5582, 0.123, 0.6011], ["Hf", 0.0129, 0.7575, 0.0413], ["O", 0.6051, 0.4483, 0.9723], ["Hf", 0.1926, 0.8199, 0.7774], ["O", 0.423, 0.6366, 0.0678], ["Sr", 0.716, 0.4541, 0.7563], ["Hf", 0.515, 0.2059, 0.2803], ["O", 0.1949, 0.9788, 0.8419], ["Sr", 0.3061, 0.3822, 0.3081], ["Sr", 0.8394, 0.9765, 0.5955], ["O", 0.1326, 0.2287, 0.2564], ["O", 0.8469, 0.7889, 0.9843], ["O", 0.1109, 0.1052, 0.0416], ["O", 0.2501, 0.9993, 0.6013], ["Hf", 0.3898, 0.6605, 0.7468], ["O", 0.1747, 0.2104, 0.6696], ["O", 0.9742, 0.3581, 0.161], ["Hf", 0.3062, 0.647, 0.4766], ["O", 0.782, 0.0308, 0.0058], ["O", 0.4603, 0.1304, 0.1339], ["Hf", 0.7849, 0.6267, 0.0569], ["O", 0.6438, 0.667, 0.3708], ["O", 0.6191, 0.1799, 0.4374], ["O", 0.6341, 0.2009, 0.9712], ["O", 0.948, 0.1135, 0.7347], ["O", 0.2478, 0.6913, 0.8577], ["O", 0.378, 0.5221, 0.8787], ["O", 0.0499, 0.2491, 0.4774], ["Sr", 0.8103, 0.5665, 0.3598], ["Sr", 0.2177, 0.8137, 0.2573], ["Sr", 0.5434, 0.5544, 0.2191], ["O", 0.4443, 0.7224, 0.59], ["O", 0.1408, 0.4706, 0.9231], ["O", 0.725, 0.4653, 0.5229], ["O", 0.3853, 0.2182, 0.3851], ["Sr", 0.1367, 0.3008, 0.0437], ["O", 0.3544, 0.8567, 0.112], ["Hf", 0.0728, 0.0709, 0.2012], ["Sr", 0.4685, 0.2976, 0.997], ["O", 0.1526, 0.6842, 0.0897], ["O", 0.7314, 0.621, 0.8783], ["O", 0.5393, 0.572, 0.7422], ["Sr", 0.5603, 0.5674, 0.5284], ["Hf", 0.6242, 0.0607, 0.0558], ["O", 0.4227, 0.141, 0.6967], ["Sr", 0.2152, 0.1326, 0.4522], ["Sr", 0.9799, 0.0041, 0.9124], ["Hf", 0.0025, 0.2453, 0.6411], ["O", 0.8585, 0.3309, 0.6539], ["Sr", 0.7667, 0.189, 0.8139], ["Sr", 0.7697, 0.3281, 0.0997], ["O", 0.2492, 0.4645, 0.1295], ["Hf", 0.9797, 0.3012, 0.3222], ["O", 0.1671, 0.6256, 0.3874], ["O", 0.7512, 0.5129, 0.1704], ["Sr", 0.3123, 0.0265, 0.0281], ["Sr", 0.5734, 0.8469, 0.3699], ["O", 0.5011, 0.9655, 0.5397], ["O", 0.9905, 0.4546, 0.3874], ["O", 0.6334, 0.2732, 0.6547], ["O", 0.8695, 0.3706, 0.9003], ["Sr", 0.8086, 0.895, 0.1684], ["Hf", 0.2674, 0.5792, 0.0074], ["O", 0.9288, 0.5858, 0.7318], ["O", 0.6023, 0.9057, 0.1609], ["Hf", 0.7487, 0.3063, 0.5247], ["O", 0.6722, 0.1405, 0.2142], ["Hf", 0.772, 0.1132, 0.3545], ["Hf", 0.8633, 0.7195, 0.8179], ["Sr", 0.0602, 0.5423, 0.5657], ["Hf", 0.2658, 0.1098, 0.752], ["Hf", 0.4981, 0.8147, 0.0501], ["Hf", 0.5458, 0.587, 0.927], ["O", 0.2004, 0.7638, 0.6134], ["O", 0.031, 0.7981, 0.8586], ["O", 0.0244, 0.9065, 0.1201], ["O", 0.3492, 0.8021, 0.4123], ["Hf", 0.9872, 0.476, 0.8506], ["O", 0.6307, 0.6892, 0.0713], ["O", 0.9212, 0.1124, 0.2663], ["Sr", 0.5874, 0.8819, 0.7647], ["O", 0.907, 0.697, 0.1758], ["O", 0.67, 0.0492, 0.6895], ["O", 0.5207, 0.9564, 0.9551], ["O", 0.29, 0.5553, 0.6287], ["Hf", 0.3554, 0.8814, 0.5717], ["O", 0.9441, 0.601, 0.9687], ["O", 0.4954, 0.7412, 0.8795], ["O", 0.7948, 0.8201, 0.7179], ["O", 0.4024, 0.545, 0.3914], ["Sr", 0.2626, 0.3891, 0.7564], ["O", 0.7578, 0.9551, 0.3844], ["O", 0.506, 0.351, 0.2186], ["Sr", 0.0605, 0.5415, 0.212], ["O", 0.8344, 0.1545, 0.5149], ["O", 0.8072, 0.2956, 0.348], ["O", 0.2929, 0.2152, 0.8921], ["O", 0.182, 0.0009, 0.2929], ["O", 0.3647, 0.8493, 0.7457]]}, "run_times": ["r²SCAN and HSE06 on the channel's crystal in our DFT code (4 atoms): 11 s on 16 vCPUs (Intel Xeon).", "melt, quench and vibrations of the glass with PET-MAD, 6 runs (100 atoms): 870 to 2,480 s each on 4 vCPUs (AMD EPYC, Intel Xeon).", "r²SCAN relaxation of the glass in our DFT code, 6 runs (100 atoms): 321 to 1,198 s each on 16 vCPUs (AMD EPYC, Intel Xeon).", "levels of the glass in our DFT code, once with HSE06 and twice with dielectric-dependent PBE0, 6 runs (100 atoms): 383 to 1,085 s each on 16 vCPUs (AMD EPYC, Intel Xeon).", "melt and quench of the insulator on the channel with PET-MAD, 10 runs (282 atoms): 1,141 to 1,370 s each on 16 vCPUs (AMD EPYC).", "r²SCAN relaxation of the stack in our DFT code, 10 runs (372 atoms): 499 to 1,784 s each on 16 vCPUs (Intel Xeon)."]}